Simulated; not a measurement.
{"formula": "Pt2Al", "space_group": "Pnma", "property": "optical response and colour of a metal", "method": {"name": "r²SCAN", "program": "dft", "known_error": "In our tests on 21 metals, its reflectance near 633 nm missed the measured one by 4 percentage points in the median, but by 19 to 28 in copper, TiN and AuAl₂, and in an earlier test by 38 in VN."}, "notes": ["The spectrum is that of independent particles, without local fields or spin–orbit coupling. The free electrons' damping isn't calculated, but taken as 0.1 eV. The transitions between bands are smeared by 0.1 eV, and their lifetimes, which would smooth peaks and dips, are left out.", "A reflectance is a flat surface's at normal incidence, and the colour is that of its mirror reflection in daylight. They and ε are means over polarisations. The film is free-standing and has that mean ε, and the sunlight is AM1.5G. The sphere is far smaller than the wavelength, and a value for a range is a mean over photon energy.", "The lowest plasmon is taken as the first energy at which ε₁ rises through zero with an ε₂ under 2, or under 5 if that zero is sharp. The strongest peak of energy loss can lie far higher. Over 8 eV ε₁ often grazes zero, so the plasmon can be many eV wide, and another zero could have counted. Its energy hasn't been tested against measurement."], "structure": {"cell": {"a": 5.419, "b": 4.07, "c": 7.94}, "sites": [["Pt", "4c", 0.0455, 0.25, 0.2092], ["Pt", "4c", 0.1594, 0.25, 0.5684], ["Al", "4c", 0.1893, 0.25, 0.8962]], "relaxed_in": "r²SCAN", "starting_structure": "a calculated one from the Materials Project"}, "values": {"unscreened_plasma_energy_of_free_electrons_eV": 4.17, "least_unscreened_plasma_energy_over_polarisations_eV": 3.33, "polarisation_of_plasmon_and_onset": "along c", "lowest_plasmon_eV": 21.07, "interband_onset_eV": null, "reflectance_percent": {"450 nm": 53, "550 nm": 57, "633 nm": 60, "650 nm": 60}, "permittivity_at_633_nm": {"ε1": -4.0, "ε2": 23}, "interband_ε2": {"0.5 eV": 54, "0.75 eV": 48, "1 eV": 33, "1.25 eV": 34, "1.5 eV": 32, "2 eV": 22, "3 eV": 13, "5 eV": 6.5}, "plasmonic_quality_−ε1/ε2_at_633_nm": 0.18, "colour_CIELAB": {"L*": 80, "a*": 0, "b*": 4, "C*": 4}, "sunlight_absorbed_by_an_opaque_piece_percent": 40, "daylight_through_a_10_nm_film_percent": 23, "width_of_hyperbolic_range_eV": 0.0, "absorption_of_a_small_sphere_in_water_um2_per_um3": {"400 to 700 nm": 16, "700 to 1350 nm": 4.2}, "mean_interband_ε2_from_800_to_2500_nm": 39}, "ground_state": {"method": "r²SCAN", "program": "dft", "energy_above_hull_meV_per_atom": 0, "magnetic_order": "none"}, "notes_on_the_results": {"notes": ["The DFT code found the electrons' ground state again for the spectrum, with its own PAW datasets, at the structure that an earlier build had relaxed. The spectrum's ε₁ includes, at each photon energy, the part from the empty bands above those that are summed, and from the atoms' cores where their datasets allow that.", "The free electrons' plasma energy is 4.17 eV (3.3 along a, 4.1 along b and 4.9 along c). The plasmon is given for light polarised along c, where the crystal conducts best. That polarisation's ε₁ first rises through zero at 3.71 eV, but with an ε₂ of 7.9 that is too damped to count as a plasmon. The lowest zero that is sharp, or has little loss, is the plasmon at 21.07 eV.", "For light polarised along c, the ε₂ of the transitions between bands is already over 1 at 0.3 eV, the lowest energy that is looked at, so no onset is given. A clear window, in which it stays under 1 just above the plasmon, is looked for only where the plasmon lies under 5 eV.", "At 633 nm, by axis, ε is 2.0 + 22i along a, −1.4 + 23i along b and −12 + 22i along c. Depending on the polarisation, it reflects 54% along a, 57% along b and 68% along c, a contrast of 14 points.", "The absorption of a small sphere of it in water has no strong, clear peak between 0.5 and 5 eV, but rises to 55 μm² per μm³ by 5 eV. The sphere's plasmon needs ε₁ near −3.5 and a small ε₂.", "From 0.65 eV to 2.39 eV, ε₁ is negative for one polarisation and positive for another, and that is the widest of several such stretches. But to count as hyperbolic it has to be larger in size than ε₂ in both, and no such range is 0.05 eV wide. Within that stretch it comes nearest at 1.45 eV, where ε is 6.6 + 28i along a, 9.4 + 31i along b and −11 + 37i along c.", "ε₁ only grazes zero at the plasmon of 21.07 eV, so a small change in ε₁ would remove that crossing. At energies just above the plasmon it stays under 0.01, and it turns negative again at 21.16 eV. Its widest positive stretch after that is from 21.79 eV to the spectrum's end, at 24.00 eV."]}, "run_times": {"this_property": ["r²SCAN single point with independent-particle optics (12 atoms, 336 k-points, 96 empty bands, k·p interpolation between 168 of the k-points): 37 s on 16 vCPUs (Intel Xeon)."]}}